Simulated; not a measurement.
{"formula": "Tb2FeC4", "space_group": "Ibam", "property": "phonon spectrum", "method": {"name": "harmonic phonons by finite displacements in r²SCAN", "program": "Our DFT code for the forces and phonopy 4.13 for the interpolation, with our own scripts for the force constants and sums", "known_error": "In our tests on crystals that r²SCAN makes magnetic metals, the highest optical frequency at Γ, without any longitudinal shift, was typically 4% from the measured one and at worst 19% (12 crystals), but it gave a stable ferromagnet (hcp Co) a large imaginary mode in two programs."}, "notes": ["The force constants are from frozen waves at 6 distinct wavevectors, on a superlattice that is at least 10 Å across.", "Its magnetic state has less symmetry than its space group, as has any distortion that comes with it, which can split modes, and where it makes two kinds of one named point, the softer is listed.", "The electrons are smeared by 0.15 eV, which weakens any anomaly that comes from the Fermi surface.", "The sums over the modes are given whether or not the crystal survives to each temperature, and leave out anharmonicity, thermal expansion, the electrons' part and the spins' part.", "The sums also lack the part of the 4f electrons that are held in the core.", "The k-points can move a metal's low modes far: in our tests a denser mesh raised one by half in one metal, and made a large imaginary one real in another.", "The spectrum is that of this magnetic state, and weak moments that the real metal lacks could hide an instability.", "An instability that the Fermi surface causes between the calculated wavevectors could be missed, as could a weak one to a uniform strain.", "The Debye temperature is that of a Debye spectrum with the same mean frequency, and can lie far from the usual one, which rests on the sound waves.", "The dispersion's lines are in the reciprocal axes of the conventional cell, and run from Γ up to the wave that doubles the primitive cell. A point with * is interpolated, which is least sure for the lowest branches, and can make a real mode imaginary. The moments make some equivalent directions unlike. Each line is only one of those, and its indices don't say which.", "Wavevectors q are in the reciprocal axes of the conventional cell. After ≡ comes the shortest equivalent one.", "Our tests of these vibrations against measurement had no crystal with a partly filled 4f shell in the core.", "The remaining notes are on the crystal's structure and ground state.", "Tb is calculated as trivalent, with its 4f electrons held in the core, so their moment and levels are left out. Its PAW file is pslibrary's, regenerated with an added f projector that was set by agreement with VASP.", "r²SCAN puts the magnetic metals Cr, Fe and Co too low in energy beside many of their compounds, so one that has been made can seem unstable, most of all where that element is among its competing phases."], "caution": "Some of these results are doubtful; see the notes after them.", "values": {"has_imaginary_modes": false, "highest_frequency_cm-1": 1334, "optical_frequencies_at_gamma_cm-1": [98, 109, 119, 119, 125, 134, 134, 135, 143, 151, 152, 198, 216, 293, 346, 362, 379, 380, 392, 405, 409, 416, 417, 487, 495, 512, 513, 519, 522, 525, 557, 566, 583, 599, 632, 1259, 1266, 1272, 1332], "frequencies_at_zone_boundary_cm-1": {"q = (1/2, 1/2, 0)": [57, 68, 73, 83, 99, 105, 111, 128, 130, 137, 138, 144, 150, 163, 210, 215, 301, 353, 368, 369, 379, 395, 402, 413, 415, 420, 501, 502, 503, 508, 515, 516, 534, 556, 566, 583, 602, 643, 1264, 1296, 1312, 1313], "q = (0, 0, 1) ≡ (0, 1, 0)": [59, 79, 80, 83, 106, 109, 112, 118, 122, 135, 137, 146, 159, 180, 200, 208, 297, 313, 371, 382, 385, 390, 395, 405, 410, 440, 485, 496, 506, 511, 513, 520, 525, 550, 569, 579, 601, 644, 1264, 1273, 1292, 1333], "q = (0, 1/2, 1/2)": [85, 86, 97, 97, 112, 112, 120, 120, 142, 142, 157, 157, 171, 171, 261, 261, 265, 266, 373, 373, 393, 394, 409, 410, 452, 453, 482, 483, 527, 528, 556, 556, 576, 576, 598, 598, 621, 622, 1261, 1263, 1297, 1297], "q = (1/2, 0, 1/2)": [88, 88, 96, 96, 110, 110, 114, 114, 148, 148, 158, 158, 169, 170, 253, 253, 261, 262, 368, 369, 390, 391, 420, 420, 454, 455, 496, 497, 538, 538, 563, 563, 565, 565, 582, 582, 624, 625, 1278, 1279, 1288, 1289]}, "dispersion_cm-1": {"(ζ, 0, 0)": {"ζ = 0": [0, 0, 0, 98, 109, 119, 119, 125, 133, 134, 135, 143, 151, 152, 198, 216, 293, 346, 362, 379, 380, 392, 405, 409, 416, 417, 487, 495, 512, 513, 519, 522, 525, 557, 566, 583, 599, 632, 1259, 1266, 1272, 1332], "ζ = 1/2*": [53, 65, 75, 86, 90, 96, 119, 130, 132, 135, 138, 142, 152, 165, 209, 215, 301, 335, 366, 370, 391, 397, 397, 412, 416, 422, 498, 503, 504, 507, 514, 516, 534, 558, 564, 582, 602, 643, 1265, 1299, 1309, 1312], "ζ = 1": [59, 79, 80, 83, 106, 109, 112, 118, 122, 135, 137, 146, 159, 180, 200, 208, 297, 313, 371, 382, 385, 390, 395, 405, 410, 440, 485, 496, 506, 511, 513, 520, 525, 550, 569, 579, 601, 644, 1264, 1273, 1292, 1333]}, "(0, ζ, 0)": {"ζ = 0": [0, 0, 0, 98, 109, 119, 119, 125, 133, 134, 135, 143, 151, 152, 198, 216, 293, 346, 362, 379, 380, 392, 405, 409, 416, 417, 487, 495, 512, 513, 519, 522, 525, 557, 566, 583, 599, 632, 1259, 1266, 1272, 1332], "ζ = 1/2*": [44, 47, 78, 97, 101, 111, 111, 123, 129, 130, 133, 150, 153, 169, 202, 212, 295, 343, 367, 368, 383, 400, 400, 407, 415, 415, 486, 494, 509, 511, 515, 521, 526, 552, 570, 581, 601, 638, 1262, 1272, 1277, 1334], "ζ = 1": [59, 79, 80, 83, 106, 109, 112, 118, 122, 135, 137, 146, 159, 180, 200, 208, 297, 313, 371, 382, 385, 390, 395, 405, 410, 440, 485, 496, 506, 511, 513, 520, 525, 550, 569, 579, 601, 644, 1264, 1273, 1292, 1333]}, "(0, 0, ζ)": {"ζ = 0": [0, 0, 0, 98, 109, 119, 119, 125, 133, 134, 135, 143, 151, 152, 198, 216, 293, 346, 362, 379, 380, 392, 405, 409, 416, 417, 487, 495, 512, 513, 519, 522, 525, 557, 566, 583, 599, 632, 1259, 1266, 1272, 1332], "ζ = 1/2*": [79, 88, 95, 102, 107, 107, 126, 126, 143, 144, 144, 162, 163, 180, 260, 262, 264, 266, 366, 378, 381, 403, 408, 413, 446, 463, 482, 484, 526, 530, 555, 557, 571, 581, 593, 602, 621, 621, 1258, 1267, 1296, 1298], "ζ = 1": [59, 79, 80, 83, 106, 109, 112, 118, 122, 135, 137, 146, 159, 180, 200, 208, 297, 313, 371, 382, 385, 390, 395, 405, 410, 440, 485, 496, 506, 511, 513, 520, 525, 550, 569, 579, 601, 644, 1264, 1273, 1292, 1333]}}, "density_of_states": {"bin_width_cm-1": 100, "percent_of_modes": [9, 25, 7, 11, 13, 20, 5, 0, 0, 0, 0, 0, 7, 2]}, "mean_frequency_cm-1": 422, "mean_frequency_by_element_cm-1": {"Tb": 125, "Fe": 277, "C": 606}, "debye_temperature_of_the_mean_frequency_K": 809, "widest_gap_cm-1": 613, "branch_groups": [{"branches": 26, "range_cm-1": [0, 463], "kinetic_energy_percent": {"Tb": 46, "C": 34, "Fe": 20}}, {"branches": 12, "range_cm-1": [481, 645], "kinetic_energy_percent": {"C": 93}}, {"branches": 4, "range_cm-1": [1258, 1334], "kinetic_energy_percent": {"C": 100}}], "zero_point_energy_meV_per_atom": 78.4, "vibrational_free_energy_meV_per_atom": {"50 K": 78, "100 K": 76, "200 K": 67, "298 K": 50, "600 K": -35, "1000 K": -202}, "vibrational_entropy_J_per_K_mol_atoms": {"50 K": 1.6, "100 K": 5.5, "200 K": 13.2, "298 K": 19.6, "600 K": 33.8, "1000 K": 45.6}, "isochoric_heat_capacity_J_per_K_mol_atoms": {"50 K": 3.6, "100 K": 8.0, "200 K": 14.3, "298 K": 17.9, "600 K": 22.3, "1000 K": 23.8}, "isochoric_specific_heat_at_298_K_J_per_g_K": 0.297, "mean_on_site_force_constant_N_per_m": {"Tb": 175, "Fe": 313, "C": 333}, "rms_displacement_along_one_axis_at_298_K_Å": {"Tb": 0.067, "Fe": 0.066, "C": 0.073}, "rms_displacement_along_one_axis_at_0_K_Å": {"Tb": 0.031, "Fe": 0.038, "C": 0.055}, "rms_displacement_by_axis_at_298_K_Å": {"Tb": {"a": 0.067, "b": 0.07, "c": 0.062}, "Fe": {"a": 0.055, "b": 0.08, "c": 0.06}, "C": {"a": 0.069, "b": 0.077, "c": 0.075}}}, "structure": {"cell": {"a": 7.459, "b": 9.692, "c": 5.031}, "sites": [["Tb", "8j", 0.1585, 0.3558, 0], ["Fe", "4a", 0, 0, 0.25], ["C", "8j", 0.1649, 0.0777, 0], ["C", "8j", 0.1638, 0.6279, 0]], "relaxed_in": "r²SCAN", "starting_structure": "a calculated one from the Materials Project"}, "ground_state": {"method": "r²SCAN", "program": "our DFT code", "energy_above_hull_meV_per_atom": 2, "magnetic_order_without_4f_moments": "antiferromagnetic"}, "notes_on_the_results": {"notes": ["The zone's boundary is listed only where a wave doubles the cell. The softest mode there has 64% of its kinetic energy on Tb and 28% on Fe. Fe moves furthest.", "It's calculated as a metal, without LO–TO splitting, so if the real crystal has a gap, the top of each band of modes may be too low.", "The forces are those of its calculated antiferromagnetic order at 0 K.", "The remaining notes are on the crystal's structure and ground state.", "DFT often gives a metal weak moments, outside its 4f shells, that the real one lacks, so this one's may not be real."]}, "run_times": {"this_property": ["Our DFT code, r²SCAN single point, 114 runs (spin-polarised): from 17 s (28 atoms, 128 k-points) to 6.3 min (56 atoms, 64 k-points) on 16 vCPUs, summing to 2.7 h.", "phonopy, phonon spectrum and thermal properties from given force constants (14 atoms): 2 s on 4 vCPUs (Intel Xeon).", "phonopy, phonon density of states from given force constants (14 atoms): 2 s on 4 vCPUs (Intel Xeon).", "phonopy, phonon dispersion from given force constants (14 atoms): 1 s on 4 vCPUs (Intel Xeon).", "Together these used 43 vCPU-hours."]}}